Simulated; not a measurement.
{"formula": "Sc4Bi3Sb", "space_group": "P2/c", "property": "band gap", "method": {"name": "HSE06, without phonons or spin–orbit coupling, but for the values that name the coupling", "program": "dft", "known_error": "In our tests HSE06 closed several narrow gaps, of up to 0.3 eV, and an optical one of 0.75 eV. A zero can also be false where the real crystal has a lower symmetry."}, "values": {"band_gap_eV": 0.0, "band_gap_with_spin_orbit_eV": 0.0}, "structure": {"cell": {"a": 7.294, "b": 8.41, "c": 7.292, "beta": 109.47}, "sites": [["Sc", "4g", 0.2519, 0.1278, 0.0027], ["Sc", "4g", 0.2549, 0.3777, 0.4996], ["Bi", "2e", 0, 0.1251, 0.25], ["Bi", "2e", 0, 0.6249, 0.25], ["Bi", "2f", 0.5, 0.8749, 0.25], ["Sb", "2f", 0.5, 0.3752, 0.25]], "relaxed_in": "r²SCAN+rVV10", "starting_structure": "a calculated one from the Alexandria database"}, "ground_state": {"method": "r²SCAN+rVV10", "program": "dft", "energy_above_hull_meV_per_atom": 7, "band_gap_eV": 0.0, "band_gap_with_spin_orbit_eV": 0.0, "magnetic_order": "none"}, "notes_on_the_results": {"notes": ["When HSE06 is made self-consistent with spin–orbit coupling, there is still no gap."]}, "run_times": {"this_property": ["HSE06 single point with band energies (16 atoms, 40 k-points, bands at 3 k-points): 26 s on 32 vCPUs (AMD EPYC).", "r²SCAN+SOC single point with band energies (16 atoms, 60 k-points, with a search for the band edges over many further k-points): 90 s on 16 vCPUs (AMD EPYC).", "HSE06+SOC single point with band energies (16 atoms, 40 k-points, bands at 2 k-points): 18 min on 8 vCPUs (AMD EPYC).", "r²SCAN single point (16 atoms, 24 k-points): 14 s on 4 vCPUs (AMD EPYC).", "r²SCAN single point (16 atoms, 210 k-points): 16 s on 16 vCPUs (AMD EPYC).", "r²SCAN single point with band energies (16 atoms, 120 k-points, bands at 174 k-points): 30 s on 16 vCPUs (AMD EPYC).", "Together these used 3.3 vCPU-hours."]}}